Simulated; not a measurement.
{"material": "Pnma FeB(001) on P-3m1 Sb₂Te(0001)", "family": "joints between two conductors", "design": {"substrate": "Sb2Te", "film": "FeB", "fit": 1}, "method": "One abrupt interface between two stoichiometric slabs in vacuum, at 0 K, with the film strained to the substrate. Indices are on the axes of each space group's standard setting. Each crystal was relaxed beforehand in r²SCAN+rVV10 in VASP. The learned potential PET-MAD ranked its faces and endings, and with D3 chose the arrangement, and but for magnetic metals and some other magnets set the film's thinning and inner displacements and each slab's far face, which DFT holds as they are. r²SCAN+rVV10 in our DFT code (PAW, 480 eV, dipole correction) relaxed up to 6 Å on each side of the interface, and the same atoms of each slab alone, for up to three pairs of endings. The values are those of the pair whose joined cell has the lowest energy in that DFT, once their unlike far faces are allowed for. The joined cells have the same atoms, and what one far face costs more than another is taken from single points of the same method, on slabs as wide as one repeat of the ending, which have those far faces, as the potential relaxed them, under the same top. A pair whose interface has other shares of the elements can't be compared in that way. It is placed by its work of separation less the cost of its two cuts, which is the potential's with the bare slabs' gain in DFT taken off, against a pair that differs from it in nothing else, and where two do, against the one that puts it further forward.", "check_against_measurements": {"summary": "The works were compared with published values for 30 pairs. The 6 pairs of solid elements, whose values rest on estimated surface energies, were 0.27 J/m² off (root mean square), but the 24 of a metal on a carbide, nitride or boride, mostly measured as liquid drops and then raised by 28% (the median by which the solid metals' calculated surface energies exceed their liquids' measured surface tensions), were 1.3 J/m² too high on average, and their differences hardly beat predicting none (1.15 against 1.26 J/m²). The work functions of 41 faces, nearly all of elements, were 0.31 eV off, and 0.11 eV too low on average. Works between other compounds, and the distance, are unchecked. About a fifth of the library was added after this comparison: most of its magnets, ordered alloys and semimetals, every crystal of over 24 atoms, and those with Pr, Nd or a noble gas.", "properties": {"work of separation": {"bar": "missed, with an error in a change of 1.18 J/m², against a bar of 0.45 and 1.44 for predicting no change", "least_change_taken_as_resolved": "1.45 J/m²"}, "contact potential": {"bar": "missed, with an error in a change of 0.41 eV, against a bar of 0.30 and 0.82 for predicting no change", "least_change_taken_as_resolved": "0.45 eV"}}}, "warnings": ["r²SCAN often makes a magnetic metal's moments too large, as it may FeB's.", "Nothing tests how far the two crystals would react in time, or whether this interface could be grown. Other faces, endings or oxygen contents can give very different values."], "caution": "Some of these results are doubtful; see the notes after them.", "substrate": {"formula": "Sb2Te", "space_group": "P-3m1", "lattice_lengths_A": [4.316, 4.316, 17.768], "face": "(0001)", "cells_in_the_ending": 1, "outer_planes_before_relaxing": "Sb, Sb at 1.5 Å", "on_the_relaxed_bare_face": "each element's outermost atom lies at a depth of 0.0 Å for Sb and 7.9 Å for Te", "bare_work_function_eV": 4.31}, "film": {"formula": "FeB", "space_group": "Pnma", "lattice_lengths_A": [5.477, 2.916, 4.067], "face": "(001)", "cells_in_the_ending": 1, "outer_planes_before_relaxing": "FeB, FeB at 1.0 Å, FeB at 2.0 Å, FeB at 3.0 Å", "on_the_relaxed_bare_face": "each element's outermost atom lies at a depth of 0.0 Å for B and 0.0 Å for Fe", "note": "The lattice lengths are the unstrained crystal's, and the bare levels the strained film's.", "bare_work_function_eV": 4.7}, "fit": "6 cells of FeB(001) on 6 of Sb₂Te(0001), with [010] along [11-20], in 96.8 Å² and 198 atoms; the film is strained by +4.3% and −3.2% in the plane and −0.6% along its normal", "values": {"work_of_separation_J_per_m2": 1.25, "shortest_distance_across_A": 2.31, "contact_potential_eV": 0.39}, "standard_errors": {"contact_potential_eV": 0.15}, "definitions": {"work_of_separation_J_per_m2": "The energy to part the interface into two relaxed slabs, with the film still strained.", "shortest_distance_across_A": "The shortest distance between an atom of the substrate and one of the film.", "contact_potential_eV": "The film's work function less the substrate's, on the bare faces that join.", "standard_errors": "Rough allowances for tied endings, a field in a slab, charge in r²SCAN's bands or a semimetal's gap on the k-mesh. They aren't statistical, and leave out the method's own error."}, "search": ["the learned potential PET-MAD, with D3's dispersion, relaxed 64 placings of 4 pairs of endings, and has a work of separation of 2.29 J/m² for this one", "Sb₂Te ends, before relaxing and in one cell of its face, in Sb, Sb at 1.5 Å", "FeB ends, before relaxing and in one cell of its face, in FeB, FeB at 1.0 Å, FeB at 2.0 Å, FeB at 3.0 Å", "the potential has no spin, and was given Cr in place of Fe", "in the search, magnetic FeB kept its bulk's structure throughout"], "other_endings": ["in the same DFT with Sb₂Te ending in Te, Sb at 1.7 Å, which ranks 0.05 J/m² behind: contact potential +0.31 eV and work of separation 1.20 J/m², with a bare work function of 4.39 eV for Sb₂Te and B–Sb nearest across (its joined cell's furthest atom, of Sb, moved 2.88 Å; less sure, for a rearranged joined cell and the start of a reaction or of mixing)", "in the same DFT with FeB ending in FeB, FeB at 1.1 Å, FeB at 2.0 Å, which ranks 0.32 J/m² behind: contact potential +0.42 eV and work of separation 1.12 J/m², with a bare work function of 4.73 eV for FeB and B–Sb nearest across (its joined cell's furthest atom, of Sb, moved 1.89 Å; less sure, for a rearranged joined cell)"], "bonding": "shortest distance across 2.31 Å (B–Sb, the film's atom first); contacts within 1.17 times their covalent radii and 0.7 Å of both atoms' shortest: B–Sb 3.1 per nm² at 2.31–2.44 Å, Fe–Sb 17.6 per nm² at 2.52–2.98 Å", "magnetism": ["bulk FeB is ferromagnetic, with 2.2 µB on Fe and 2.0 µB for each formula unit, which came lowest from 10 collinear starts in VASP's r²SCAN before it was relaxed, by 5 meV for each magnetic atom; longer and non-collinear orders weren't tried, and the real crystal's may differ", "in our DFT code's spheres, which differ from VASP's, its magnetic atoms nearest the interface have 1.6 to 2.3 µB on Fe, against 2.1 to 2.6 µB on Fe at the bare face; inside the slab they have 2.1 µB on Fe", "with spins started as in the bulk, the joined cell has 150.7 µB, and its parts 154.7"], "moments_of_the_structures_atoms_bohr_magnetons": [0.0, -0.0, 0.0, 0.0, -0.0, 0.01, -0.0, 0.02, -0.03, 0.0, 0.0, 0.0, 0.0, 0.0, 0.02, -0.0, 0.05, -0.0, 0.0, 0.0, 0.0, 0.0, -0.0, 0.01, -0.0, -0.01, -0.05, 0.0, 0.0, 0.0, 0.0, 0.0, 0.01, -0.0, 0.01, -0.01, 0.0, -0.0, 0.0, 0.0, 0.0, 0.0, -0.0, 0.02, -0.04, 0.0, 0.0, 0.0, 0.0, 0.0, -0.0, -0.0, -0.01, -0.04, 2.7, -0.11, -0.06, 2.25, 2.07, -0.05, -0.05, 2.15, 2.09, -0.05, -0.05, 2.09, 2.11, -0.05, -0.06, 2.13, 2.11, -0.05, -0.05, 2.11, 2.3, -0.04, -0.05, 1.94, 2.69, -0.11, -0.06, 2.25, 2.07, -0.05, -0.05, 2.15, 2.09, -0.05, -0.05, 2.1, 2.07, -0.05, -0.05, 2.17, 2.12, -0.05, -0.05, 2.31, 2.0, -0.04, -0.03, 2.21, 2.7, -0.11, -0.06, 2.25, 2.07, -0.05, -0.05, 2.14, 2.09, -0.05, -0.05, 2.08, 2.1, -0.05, -0.05, 2.11, 2.06, -0.05, -0.05, 2.15, 1.63, -0.04, -0.08, 2.06, 2.7, -0.11, -0.06, 2.25, 2.07, -0.05, -0.05, 2.14, 2.08, -0.05, -0.05, 2.09, 2.1, -0.05, -0.05, 2.17, 2.08, -0.06, -0.04, 2.23, 2.27, -0.05, -0.03, 2.11, 2.7, -0.11, -0.06, 2.25, 2.07, -0.05, -0.05, 2.14, 2.09, -0.05, -0.05, 2.1, 2.11, -0.05, -0.05, 2.1, 2.2, -0.06, -0.05, 2.13, 1.63, -0.04, -0.07, 2.22, 2.69, -0.11, -0.06, 2.25, 2.07, -0.05, -0.05, 2.15, 2.1, -0.05, -0.05, 2.1, 2.08, -0.05, -0.05, 2.15, 2.15, -0.06, -0.05, 2.14, 1.73, -0.05, -0.07, 1.76], "structure": {"cell_A": [[-8.631, 0.0, 0.0], [2.158, -11.213, 0.0], [0.0, 0.0, 43.2]], "symbols": "Te Sb Te Sb Te Sb Sb Sb Sb Te Sb Te Sb Te Sb Sb Sb Sb Te Sb Te Sb Te Sb Sb Sb Sb Te Sb Te Sb Te Sb Sb Sb Sb Te Sb Te Sb Te Sb Sb Sb Sb Te Sb Te Sb Te Sb Sb Sb Sb Fe B B Fe Fe B B Fe Fe B B Fe Fe B B Fe Fe B B Fe Fe B B Fe Fe B B Fe Fe B B Fe Fe B B Fe Fe B B Fe Fe B B Fe Fe B B Fe Fe B B Fe Fe B B Fe Fe B B Fe Fe B B Fe Fe B B Fe Fe B B Fe Fe B B Fe Fe B B Fe Fe B B Fe Fe B B Fe Fe B B Fe Fe B B Fe Fe B B Fe Fe B B Fe Fe B B Fe Fe B B Fe Fe B B Fe Fe B B Fe Fe B B Fe Fe B B Fe Fe B B Fe Fe B B Fe Fe B B Fe Fe B B Fe", "substrate_atoms": 54, "positions_from_the_learned_potential_A": [[-4.32, -4.98, 7.43], [-2.15, -6.22, 9.11], [-4.32, -7.47, 11.08], [-4.32, -4.98, 13.0], [-2.16, -6.23, 14.69], [-4.32, -7.48, 17.24], [-4.4, -4.99, 18.9], [-2.15, -6.19, 20.84], [-4.13, -6.43, 23.04], [-6.47, -1.24, 7.43], [-4.31, -2.49, 9.11], [-6.47, -3.74, 11.08], [-6.47, -1.25, 13.0], [-4.32, -2.49, 14.69], [-6.47, -3.74, 17.24], [-6.47, -1.22, 18.72], [-4.37, -2.4, 20.9], [-6.49, -3.84, 22.49], [0.0, -4.98, 7.43], [-6.47, -6.22, 9.11], [0.0, -7.47, 11.08], [-0.0, -4.98, 13.0], [-6.47, -6.23, 14.69], [-0.0, -7.48, 17.24], [0.04, -4.98, 18.85], [-6.38, -6.27, 20.87], [-0.29, -6.43, 23.14], [-2.16, -1.24, 7.43], [0.0, -2.49, 9.11], [-2.16, -3.74, 11.08], [-2.16, -1.25, 13.0], [-0.0, -2.49, 14.69], [-2.16, -3.74, 17.24], [-2.17, -1.29, 18.78], [0.0, -2.52, 20.76], [-2.18, -3.7, 22.22], [-2.16, -8.72, 7.43], [0.0, -9.96, 9.11], [-2.16, -11.21, 11.08], [-2.16, -8.72, 13.0], [-0.0, -9.97, 14.69], [-4.32, -0.0, 17.24], [-2.17, -8.74, 18.75], [1.59, -9.11, 22.52], [-3.45, -0.44, 23.03], [-6.47, -8.72, 7.43], [-4.31, -9.96, 9.11], [-6.47, -11.21, 11.08], [-6.47, -8.72, 13.0], [-4.32, -9.97, 14.69], [0.0, 0.0, 17.24], [-6.47, -8.72, 18.72], [-3.82, -9.56, 22.51], [-0.09, -0.73, 23.16], [-7.75, -1.79, 35.77], [-6.21, -0.19, 35.75], [0.65, -5.39, 34.82], [-6.44, -3.79, 34.8], [-6.26, -0.99, 33.74], [-7.8, -2.59, 33.73], [-6.39, -2.99, 32.8], [0.7, -4.59, 32.78], [-7.75, -1.79, 31.72], [-6.21, -0.19, 31.71], [0.65, -5.39, 30.78], [-6.44, -3.79, 30.76], [-6.26, -0.99, 29.7], [-7.8, -2.59, 29.68], [-6.39, -2.99, 28.76], [0.7, -4.59, 28.74], [-7.75, -1.79, 27.68], [-6.21, -0.19, 27.66], [0.65, -5.39, 26.74], [-6.44, -3.79, 26.72], [-6.26, -0.99, 25.66], [-7.8, -2.59, 25.64], [-6.39, -2.99, 24.72], [0.7, -4.59, 24.7], [-5.23, -7.39, 35.77], [-3.69, -5.79, 35.75], [-5.47, -11.0, 34.82], [-3.92, -9.4, 34.8], [-3.74, -6.59, 33.74], [-5.29, -8.19, 33.73], [-3.87, -8.59, 32.8], [-5.41, -10.19, 32.78], [-5.23, -7.39, 31.72], [-3.69, -5.79, 31.71], [-5.47, -11.0, 30.78], [-3.92, -9.4, 30.76], [-3.74, -6.59, 29.7], [-5.29, -8.19, 29.68], [-3.87, -8.59, 28.76], [-5.41, -10.19, 28.74], [-5.23, -7.39, 27.68], [-3.69, -5.79, 27.66], [-5.47, -11.0, 26.74], [-3.92, -9.4, 26.72], [-3.74, -6.59, 25.66], [-5.29, -8.19, 25.64], [-3.87, -8.59, 24.72], [-5.41, -10.19, 24.7], [-2.0, -1.79, 35.77], [-0.46, -0.19, 35.75], [-2.23, -5.39, 34.82], [-0.69, -3.79, 34.8], [-0.51, -0.99, 33.74], [-2.05, -2.59, 33.73], [-0.64, -2.99, 32.8], [-2.18, -4.59, 32.78], [-2.0, -1.79, 31.72], [-0.46, -0.19, 31.71], [-2.23, -5.39, 30.78], [-0.69, -3.79, 30.76], [-0.51, -0.99, 29.7], [-2.05, -2.59, 29.68], [-0.64, -2.99, 28.76], [-2.18, -4.59, 28.74], [-2.0, -1.79, 27.68], [-0.46, -0.19, 27.66], [-2.23, -5.39, 26.74], [-0.69, -3.79, 26.72], [-0.51, -0.99, 25.66], [-2.05, -2.59, 25.64], [-0.64, -2.99, 24.72], [-2.18, -4.59, 24.7], [0.52, -7.39, 35.77], [-6.57, -5.79, 35.75], [0.29, -11.0, 34.82], [-6.8, -9.4, 34.8], [-6.62, -6.59, 33.74], [0.47, -8.19, 33.73], [-6.75, -8.59, 32.8], [0.34, -10.19, 32.78], [0.52, -7.39, 31.72], [-6.57, -5.79, 31.71], [0.29, -11.0, 30.78], [-6.8, -9.4, 30.76], [-6.62, -6.59, 29.7], [0.47, -8.19, 29.68], [-6.75, -8.59, 28.76], [0.34, -10.19, 28.74], [0.52, -7.39, 27.68], [-6.57, -5.79, 27.66], [0.29, -11.0, 26.74], [-6.8, -9.4, 26.72], [-6.62, -6.59, 25.66], [0.47, -8.19, 25.64], [-6.75, -8.59, 24.72], [0.34, -10.19, 24.7], [-4.87, -1.79, 35.77], [-3.33, -0.19, 35.75], [-5.11, -5.39, 34.82], [-3.56, -3.79, 34.8], [-3.39, -0.99, 33.74], [-4.93, -2.59, 33.73], [-3.51, -2.99, 32.8], [-5.05, -4.59, 32.78], [-4.87, -1.79, 31.72], [-3.33, -0.19, 31.71], [-5.11, -5.39, 30.78], [-3.56, -3.79, 30.76], [-3.39, -0.99, 29.7], [-4.93, -2.59, 29.68], [-3.51, -2.99, 28.76], [-5.05, -4.59, 28.74], [-4.87, -1.79, 27.68], [-3.33, -0.19, 27.66], [-5.11, -5.39, 26.74], [-3.56, -3.79, 26.72], [-3.39, -0.99, 25.66], [-4.93, -2.59, 25.64], [-3.51, -2.99, 24.72], [-5.05, -4.59, 24.7], [-2.36, -7.39, 35.77], [-0.82, -5.79, 35.75], [-2.59, -11.0, 34.82], [-1.05, -9.4, 34.8], [-0.87, -6.59, 33.74], [-2.41, -8.19, 33.73], [-1.0, -8.59, 32.8], [-2.54, -10.19, 32.78], [-2.36, -7.39, 31.72], [-0.82, -5.79, 31.71], [-2.59, -11.0, 30.78], [-1.05, -9.4, 30.76], [-0.87, -6.59, 29.7], [-2.41, -8.19, 29.68], [-1.0, -8.59, 28.76], [-2.54, -10.19, 28.74], [-2.36, -7.39, 27.68], [-0.82, -5.79, 27.66], [-2.59, -11.0, 26.74], [-1.05, -9.4, 26.72], [-0.87, -6.59, 25.66], [-2.41, -8.19, 25.64], [-1.0, -8.59, 24.72], [-2.54, -10.19, 24.7]], "relaxed_positions_A": [[-4.32, -4.98, 7.43], [-2.15, -6.22, 9.11], [-4.32, -7.47, 11.08], [-4.32, -4.98, 13.0], [-2.16, -6.23, 14.69], [-4.32, -7.48, 17.24], [-4.35, -4.98, 18.87], [-2.2, -6.24, 21.04], [-4.31, -6.58, 23.01], [-6.47, -1.24, 7.43], [-4.31, -2.49, 9.11], [-6.47, -3.74, 11.08], [-6.47, -1.25, 13.0], [-4.32, -2.49, 14.69], [-6.47, -3.74, 17.24], [-6.48, -1.23, 18.73], [-4.45, -2.28, 21.06], [-6.49, -3.94, 22.49], [0.0, -4.98, 7.43], [-6.47, -6.22, 9.11], [0.0, -7.47, 11.08], [0.0, -4.98, 13.0], [-6.47, -6.23, 14.69], [0.0, -7.48, 17.24], [0.02, -4.97, 18.83], [-6.4, -6.34, 20.83], [-0.28, -6.39, 23.24], [-2.16, -1.24, 7.43], [0.0, -2.49, 9.11], [-2.16, -3.74, 11.08], [-2.16, -1.25, 13.0], [0.0, -2.49, 14.69], [-2.16, -3.74, 17.24], [-2.17, -1.27, 18.78], [0.04, -2.47, 20.99], [-2.25, -3.69, 22.24], [-2.16, -8.72, 7.43], [0.0, -9.96, 9.11], [-2.16, -11.21, 11.08], [-2.16, -8.72, 13.0], [0.0, -9.97, 14.69], [-4.32, 0.0, 17.24], [-2.16, -8.75, 18.77], [1.2, -8.81, 22.53], [-3.43, -0.43, 23.17], [-6.47, -8.72, 7.43], [-4.31, -9.96, 9.11], [-6.47, -11.21, 11.08], [-6.47, -8.72, 13.0], [-4.32, -9.97, 14.69], [0.0, 0.0, 17.24], [-6.46, -8.73, 18.74], [-3.87, -9.7, 22.6], [-0.15, -0.54, 23.2], [-7.76, -1.82, 35.77], [-6.22, -0.22, 35.75], [0.64, -5.43, 34.83], [-6.45, -3.83, 34.81], [-6.27, -1.03, 33.75], [-7.81, -2.63, 33.73], [-6.4, -3.03, 32.81], [0.69, -4.63, 32.79], [-7.76, -1.82, 31.73], [-6.22, -0.22, 31.71], [0.64, -5.43, 30.78], [-6.45, -3.83, 30.77], [-6.27, -1.03, 29.71], [-7.81, -2.63, 29.69], [-6.38, -3.01, 28.76], [0.7, -4.62, 28.75], [-7.75, -1.81, 27.68], [-6.2, -0.21, 27.64], [0.63, -5.42, 26.71], [-6.43, -3.82, 26.76], [-6.28, -1.06, 25.64], [-7.78, -2.59, 25.55], [-6.38, -3.05, 24.76], [0.73, -4.54, 24.74], [-5.24, -7.43, 35.77], [-3.7, -5.83, 35.75], [-5.47, -11.04, 34.83], [-3.93, -9.44, 34.81], [-3.75, -6.63, 33.75], [-5.29, -8.23, 33.73], [-3.88, -8.63, 32.81], [-5.42, -10.23, 32.79], [-5.24, -7.43, 31.73], [-3.7, -5.83, 31.71], [-5.47, -11.04, 30.78], [-3.93, -9.44, 30.77], [-3.75, -6.63, 29.71], [-5.29, -8.23, 29.69], [-3.87, -8.62, 28.76], [-5.41, -10.23, 28.73], [-5.24, -7.43, 27.67], [-3.69, -5.82, 27.66], [-5.48, -11.06, 26.71], [-3.93, -9.41, 26.76], [-3.75, -6.62, 25.68], [-5.28, -8.19, 25.57], [-3.85, -8.55, 24.68], [-5.33, -10.18, 24.75], [-2.0, -1.82, 35.77], [-0.46, -0.22, 35.75], [-2.24, -5.43, 34.83], [-0.69, -3.83, 34.81], [-0.51, -1.03, 33.75], [-2.06, -2.63, 33.73], [-0.64, -3.03, 32.81], [-2.18, -4.63, 32.79], [-2.0, -1.82, 31.73], [-0.46, -0.22, 31.71], [-2.24, -5.43, 30.78], [-0.69, -3.83, 30.77], [-0.51, -1.03, 29.71], [-2.06, -2.63, 29.69], [-0.63, -3.01, 28.76], [-2.18, -4.62, 28.74], [-2.0, -1.8, 27.69], [-0.46, -0.22, 27.64], [-2.24, -5.42, 26.72], [-0.69, -3.81, 26.78], [-0.53, -1.1, 25.66], [-2.04, -2.57, 25.62], [-0.62, -3.03, 24.81], [-2.07, -4.51, 24.71], [0.51, -7.43, 35.77], [-6.58, -5.83, 35.75], [0.28, -11.04, 34.83], [-6.81, -9.44, 34.81], [-6.63, -6.63, 33.75], [0.46, -8.23, 33.73], [-6.76, -8.63, 32.81], [0.33, -10.23, 32.79], [0.51, -7.43, 31.73], [-6.58, -5.83, 31.71], [0.28, -11.04, 30.78], [-6.81, -9.44, 30.77], [-6.63, -6.63, 29.71], [0.46, -8.23, 29.69], [-6.74, -8.62, 28.75], [0.34, -10.23, 28.73], [0.53, -7.42, 27.69], [-6.57, -5.82, 27.66], [0.26, -11.06, 26.69], [-6.8, -9.44, 26.73], [-6.63, -6.62, 25.67], [0.49, -8.19, 25.65], [-6.73, -8.55, 24.71], [0.34, -10.15, 24.73], [-4.88, -1.82, 35.77], [-3.34, -0.22, 35.75], [-5.11, -5.43, 34.83], [-3.57, -3.83, 34.81], [-3.39, -1.03, 33.75], [-4.93, -2.63, 33.73], [-3.52, -3.03, 32.81], [-5.06, -4.63, 32.79], [-4.88, -1.82, 31.73], [-3.34, -0.22, 31.71], [-5.11, -5.43, 30.78], [-3.57, -3.83, 30.77], [-3.39, -1.03, 29.71], [-4.93, -2.63, 29.69], [-3.5, -3.01, 28.76], [-5.06, -4.62, 28.75], [-4.88, -1.83, 27.66], [-3.34, -0.22, 27.64], [-5.11, -5.43, 26.72], [-3.56, -3.82, 26.76], [-3.45, -1.13, 25.65], [-4.92, -2.6, 25.48], [-3.46, -3.06, 24.78], [-4.98, -4.6, 24.73], [-2.36, -7.43, 35.77], [-0.82, -5.83, 35.75], [-2.6, -11.04, 34.83], [-1.05, -9.44, 34.81], [-0.87, -6.63, 33.75], [-2.42, -8.23, 33.73], [-1.0, -8.63, 32.81], [-2.54, -10.23, 32.79], [-2.36, -7.43, 31.73], [-0.82, -5.83, 31.71], [-2.6, -11.04, 30.78], [-1.05, -9.44, 30.77], [-0.87, -6.63, 29.71], [-2.42, -8.23, 29.69], [-0.99, -8.62, 28.77], [-2.54, -10.23, 28.73], [-2.36, -7.43, 27.68], [-0.81, -5.82, 27.67], [-2.6, -11.03, 26.67], [-1.05, -9.41, 26.77], [-0.92, -6.69, 25.7], [-2.42, -8.17, 25.57], [-0.96, -8.59, 24.8], [-2.44, -10.07, 24.75]], "largest_force_eV_per_A": 0.062}, "notes_on_the_results": {"warnings": ["Sb₂Te has few states at its Fermi level, which its faces, strain or doping can therefore move, and it's calculated without spin–orbit coupling. On this k-mesh its slab shows a gap of 0.30 eV, within which that level is unsure, and the standard errors allow half of it.", "The joined cell has rearranged, moving an atom of Sb in Sb₂Te by 2.2 Å, and another search could end elsewhere.", "The pairs of endings don't all have the same shares of the elements at their interfaces. Between those that differ, the true order depends on the elements' chemical potentials, which the ranking leaves out.", "The comparison with measurements ranked the pairs of endings by their works of separation less the learned potential's costs of cutting their faces, and wasn't repeated with this ranking."]}, "run_times": ["structure search with the learned potential PET-MAD and D3 (198 atoms): 533 s on 16 vCPUs (AMD EPYC).", "r²SCAN+rVV10 relaxation of a slab in our DFT code, 7 runs (54 to 198 atoms): 31 to 3,117 s each on 16 vCPUs (AMD EPYC, Intel Xeon).", "r²SCAN+rVV10 single point of a slab in our DFT code, 5 runs (144 to 198 atoms): 143 to 1,150 s each on 60 vCPUs (Intel Xeon).", "r²SCAN+rVV10 single point of a slab in our DFT code, 2 runs (54 atoms): 44 to 52 s each on 16 vCPUs (AMD EPYC, Intel Xeon).", "r²SCAN+rVV10 single points of two or three slabs that differ in their far faces, for the ranking, in our DFT code (24 to 32 atoms): 147 s on 16 vCPUs (Intel Xeon)."]}